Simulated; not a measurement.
{"material": "amorphous SiO₂/largely crystalline HfO₂ with an oxide layer of 75% Ta and 25% Ce", "family": "dipole layers between amorphous silica and largely crystalline hafnia", "design": {"dopant": "Ce", "codopant": "Ta", "share": 75}, "added_cations_1e14_per_cm2": {"Ce": 1.81, "Ta": 5.44}, "method": "Learned potentials made this structure. NEP89 quenched the two films, and PET-MAD relaxed them, and then, with every mass set to 25 u, melted the middle of the stack at 5000 K, held it at 3200 K for 4.5 ps, cooled it to 1400 K in 9 ps and then to 100 K, and relaxed it. r²SCAN at 500 eV (PAW, Γ point, dipole correction) then relaxed it for up to 12 steps, towards 0.12 eV/Å. Atoms tagged 0 stayed where the potentials put them, and those tagged 2 moved as one body. The undoped stacks' and crystalline oxides' values were calculated beforehand in the DFT code, with the same PAW files. A threshold shift is the vacuum step of a blank, which is the same stack with a layer of HfO₂, less this stack's.", "check_against_measurements": "This method missed its check: for six elements, differences between mean shifts were 0.32 V off, where 0.25 was allowed and predicting no change gives 0.44. That supports a large change's direction, and not its size. The other quantities are unchecked. No measured shift was compared for Ce.", "limits": "There is no silicon channel, gate metal or fixed charge, and the layer was put at the interface by hand. The potentials have no explicit long-range electrostatics. PET-MAD's energies favour large dipoles more than r²SCAN's do, so it probably exaggerates differences between layers. The slab's free faces can set its gap. The melt's height is fixed by an assumed volume for each oxide, which the added thickness mostly repeats.", "note": "This is one small glass. Its step scatters from glass to glass by 0.6 to 1.2 V, depending on the layer, so only the mean of many is a prediction. A state's shares are as the DFT code divides it among the atoms, and another division would give other shares.", "zero_of_the_shifts": "The blank only adds HfO₂ to HfO₂, which should shift nothing, yet its vacuum step lies 0.26 ± 0.05 V from that of the stack with no layer, for an unknown cause. So the zero of these shifts is unsure by about that much, and those from the blank were mostly more negative than the measured ones.", "threshold_shift_of_all_cells_V": {"mean": -0.377, "standard_error": 0.063, "cells": 125, "mean_from_the_stack_with_no_layer": -0.113}, "r2SCAN": {"vacuum_step_hafnia_less_silica_eV": -1.666, "slab_gap_eV": 1.808, "highest_filled_state_shares": {"Si": 0.0, "O": 0.94, "Hf": 0.04, "Ta": 0.0, "Ce": 0.01}, "lowest_empty_state_shares": {"Si": 0.0, "O": 0.04, "Hf": 0.0, "Ta": 0.0, "Ce": 0.96}, "threshold_shift_V": -0.426, "largest_force_left_eV_per_angstrom": 0.108, "dopants": {"Ce": {"effective_coordination_number": 4.93, "oxygen_bond_angstrom": 2.245, "share_of_its_oxygens_on_Si": 0.0, "share_of_its_oxygens_on_Hf": 0.83}, "Ta": {"effective_coordination_number": 5.5, "oxygen_bond_angstrom": 1.973, "share_of_its_oxygens_on_Si": 0.24, "share_of_its_oxygens_on_Hf": 0.71}}, "Si_O_Si_bridges": 43, "oxygens_on_one_Si": 10, "O_O_bonds": 0}, "structure_from_the_learned_potentials": {"cell_angstrom": [10.5, 10.5, 30.0], "elements": "Si O Si Si Si O O O O Si O O Si O O O O O Si O O Si O O Si Si O Si O Si O O O O Si O O Si O Si O O O Si Si O Si Si Si O Si O O O Si O O O O O O O O Si O O O O O Si O O O Hf Hf Hf Hf Hf Hf O Hf O Hf O O O O O Hf Hf O O O O Hf O O O Hf O O O O O Hf O O O O Hf Hf Hf Hf O O O O O O O O Hf O Hf O O O Hf O O O O Hf O O O O Hf O Hf O O Hf O O O O Ta O Ta Ta O Ce O O O Ce O O O O O Ta O Ta O Ta O O O O", "tags": "111101100011101111100011001001100010010001111001001111000110010000110111121221211111212122211222211112121211212212112211112112211122112222221222111111111111111111111111111", "positions_angstrom": [[8.727, 8.661, 12.079], [9.4, 10.135, 12.181], [6.101, 7.837, 11.647], [2.256, 7.171, 9.607], [8.864, 7.868, 6.501], [9.576, 2.263, 12.342], [1.68, 5.883, 10.394], [5.533, 2.681, 6.838], [7.373, 4.471, 6.198], [2.384, 2.802, 9.054], [2.746, 9.868, 12.676], [9.14, 3.887, 10.459], [5.694, 4.978, 11.904], [10.433, 10.126, 8.729], [3.122, 1.602, 9.814], [8.816, 1.114, 10.005], [8.915, 8.153, 10.528], [5.67, 1.852, 10.257], [7.836, 7.484, 9.517], [9.747, 3.645, 5.549], [7.304, 3.575, 8.642], [9.928, 2.061, 5.929], [6.543, 6.35, 12.154], [6.647, 3.685, 11.782], [4.35, 5.27, 8.958], [6.373, 3.944, 7.349], [2.353, 8.378, 10.674], [0.784, 9.171, 7.717], [3.167, 4.187, 8.839], [1.569, 4.438, 11.164], [0.366, 4.61, 12.202], [6.188, 0.344, 5.819], [8.029, 0.079, 7.665], [1.421, 7.861, 8.402], [9.465, 3.854, 12.041], [2.064, 2.247, 7.59], [4.922, 0.519, 8.172], [6.044, 2.181, 11.803], [10.311, 8.581, 6.58], [8.949, 4.845, 6.331], [3.718, 6.763, 9.038], [1.509, 7.622, 14.551], [7.119, 8.876, 12.326], [8.492, 4.531, 9.178], [4.55, 0.884, 9.682], [1.906, 10.106, 7.034], [2.13, 1.106, 6.457], [8.775, 1.043, 11.643], [5.07, 1.144, 6.672], [5.334, 5.141, 7.69], [3.52, 9.118, 11.458], [4.561, 8.045, 12.093], [4.441, 10.055, 10.567], [7.829, 5.896, 9.673], [7.746, 10.481, 6.059], [3.649, 1.097, 5.874], [9.071, 6.394, 5.826], [4.98, 5.089, 10.45], [5.301, 2.308, 17.295], [9.815, 1.931, 7.558], [0.899, 1.515, 5.458], [3.999, 4.352, 15.746], [9.45, 4.824, 7.888], [9.256, 0.728, 8.497], [8.181, 7.773, 7.986], [7.981, 8.925, 5.619], [2.77, 3.869, 12.078], [4.759, 2.182, 12.752], [8.751, 1.072, 5.342], [0.592, 7.104, 15.857], [6.353, 7.936, 10.03], [1.202, 3.293, 10.036], [1.42, 9.163, 20.538], [7.082, 9.198, 24.229], [5.283, 7.534, 18.976], [8.832, 6.614, 23.13], [5.33, 1.362, 23.128], [3.631, 5.026, 20.572], [5.33, 6.612, 23.131], [9.916, 6.107, 15.352], [8.637, 7.782, 19.365], [6.334, 10.446, 15.924], [5.976, 8.403, 16.065], [7.173, 6.29, 19.006], [1.829, 10.493, 24.598], [7.639, 8.546, 17.404], [0.085, 5.206, 22.651], [1.761, 3.776, 20.805], [0.082, 9.201, 24.23], [1.83, 6.612, 23.134], [0.078, 10.455, 22.646], [3.556, 1.077, 19.064], [1.735, 1.152, 20.993], [3.579, 10.45, 22.644], [0.081, 3.949, 24.232], [7.082, 2.476, 22.84], [1.829, 2.799, 24.655], [9.6, 9.651, 18.75], [2.146, 4.26, 16.482], [1.716, 10.47, 15.484], [8.956, 1.129, 21.0], [8.832, 8.05, 24.657], [9.013, 9.11, 20.951], [5.33, 10.491, 24.6], [7.744, 0.047, 17.279], [0.082, 7.731, 22.84], [1.883, 6.329, 20.955], [2.206, 2.376, 17.263], [8.829, 10.492, 24.604], [7.277, 10.404, 20.638], [8.832, 1.363, 23.129], [3.581, 9.199, 24.228], [1.98, 7.594, 19.138], [1.831, 8.052, 24.658], [5.334, 0.832, 20.956], [7.246, 1.167, 12.166], [7.083, 10.449, 22.644], [3.58, 7.725, 22.842], [9.348, 0.678, 16.458], [1.587, 6.254, 16.821], [8.817, 4.045, 20.448], [5.385, 2.346, 19.365], [0.08, 2.483, 22.837], [3.334, 10.278, 20.574], [4.131, 8.961, 15.116], [7.082, 7.725, 22.841], [8.828, 5.241, 24.601], [0.453, 10.224, 17.163], [8.7, 6.426, 20.999], [5.353, 6.292, 20.906], [5.331, 2.799, 24.654], [3.577, 5.198, 22.648], [0.109, 5.08, 20.399], [3.792, 8.473, 20.059], [7.078, 5.199, 22.646], [3.58, 2.476, 22.84], [5.329, 5.24, 24.604], [3.58, 3.947, 24.231], [8.832, 2.8, 24.657], [1.828, 1.364, 23.126], [3.652, 3.554, 19.15], [5.331, 8.05, 24.654], [7.081, 3.947, 24.229], [1.831, 5.242, 24.611], [3.703, 1.814, 14.929], [0.829, 4.052, 18.584], [0.57, 1.06, 18.894], [10.449, 10.424, 20.475], [6.707, 3.854, 18.815], [7.152, 4.939, 20.452], [1.878, 2.545, 19.24], [9.22, 7.529, 13.104], [4.042, 0.732, 16.622], [10.423, 8.425, 16.447], [4.963, 9.139, 17.763], [0.006, 6.808, 19.174], [5.987, 4.589, 16.788], [7.042, 7.373, 14.738], [3.537, 6.25, 18.915], [8.548, 4.703, 13.049], [5.512, 3.766, 20.907], [1.826, 3.83, 14.632], [8.382, 6.141, 14.264], [2.034, 9.167, 17.951], [3.583, 3.431, 13.805], [7.479, 4.848, 15.46], [2.476, 9.209, 14.407], [7.022, 0.982, 18.944], [5.432, 6.688, 17.047], [6.737, 8.669, 19.942], [4.834, 4.828, 13.278]]}, "structure_after_r2SCAN": {"cell_angstrom": [10.5, 10.5, 30.0], "elements": "Si O Si Si Si O O O O Si O O Si O O O O O Si O O Si O O Si Si O Si O Si O O O O Si O O Si O Si O O O Si Si O Si Si Si O Si O O O Si O O O O O O O O Si O O O O O Si O O O Hf Hf Hf Hf Hf Hf O Hf O Hf O O O O O Hf Hf O O O O Hf O O O Hf O O O O O Hf O O O O Hf Hf Hf Hf O O O O O O O O Hf O Hf O O O Hf O O O O Hf O O O O Hf O Hf O O Hf O O O O Ta O Ta Ta O Ce O O O Ce O O O O O Ta O Ta O Ta O O O O", "tags": "111101100011101111100011001001100010010001111001001111000110010000110111121221211111212122211222211112121211212212112211112112211122112222221222111111111111111111111111111", "positions_angstrom": [[8.814, 8.703, 12.043], [9.459, 10.187, 12.124], [6.167, 7.892, 11.642], [2.268, 7.193, 9.614], [8.864, 7.868, 6.501], [9.558, 2.326, 12.338], [1.685, 5.912, 10.411], [5.533, 2.681, 6.838], [7.373, 4.471, 6.198], [2.384, 2.802, 9.054], [2.889, 9.969, 12.678], [9.2, 4.001, 10.465], [5.813, 5.018, 11.841], [10.433, 10.126, 8.729], [3.149, 1.617, 9.818], [8.827, 1.173, 9.99], [8.954, 8.134, 10.512], [5.716, 1.879, 10.207], [7.844, 7.496, 9.512], [9.747, 3.645, 5.549], [7.304, 3.575, 8.642], [9.928, 2.061, 5.929], [6.621, 6.4, 12.08], [6.751, 3.707, 11.716], [4.35, 5.27, 8.958], [6.373, 3.944, 7.349], [2.412, 8.404, 10.68], [0.784, 9.171, 7.717], [3.167, 4.187, 8.839], [1.632, 4.464, 11.186], [0.443, 4.597, 12.25], [6.188, 0.344, 5.819], [8.029, 0.079, 7.665], [1.421, 7.861, 8.402], [9.506, 3.919, 12.047], [2.064, 2.247, 7.59], [4.922, 0.519, 8.172], [6.104, 2.216, 11.739], [10.311, 8.581, 6.58], [8.949, 4.845, 6.331], [3.718, 6.763, 9.038], [1.928, 7.833, 14.654], [7.21, 8.894, 12.346], [8.483, 4.551, 9.173], [4.576, 0.906, 9.675], [1.906, 10.106, 7.034], [2.13, 1.106, 6.457], [8.8, 1.088, 11.623], [5.07, 1.144, 6.672], [5.334, 5.141, 7.69], [3.58, 9.152, 11.456], [4.63, 8.093, 12.111], [4.506, 10.072, 10.554], [7.771, 5.906, 9.637], [7.746, 10.481, 6.059], [3.649, 1.097, 5.874], [9.071, 6.394, 5.826], [5.015, 5.09, 10.436], [5.7, 2.641, 17.332], [9.815, 1.931, 7.558], [0.899, 1.515, 5.458], [4.191, 4.57, 15.714], [9.45, 4.824, 7.888], [9.256, 0.728, 8.497], [8.181, 7.773, 7.986], [7.981, 8.925, 5.619], [2.881, 3.977, 12.083], [4.802, 2.235, 12.668], [8.751, 1.072, 5.342], [0.959, 7.323, 15.918], [6.391, 8.024, 10.028], [1.242, 3.299, 10.083], [1.852, 9.544, 20.635], [7.507, 9.575, 24.294], [5.714, 7.841, 19.056], [9.257, 6.991, 23.195], [5.754, 1.739, 23.192], [4.03, 5.355, 20.641], [5.755, 6.988, 23.196], [10.282, 6.362, 15.331], [9.068, 8.12, 19.436], [6.752, 10.702, 15.996], [6.418, 8.632, 16.112], [7.611, 6.682, 19.109], [2.254, 10.87, 24.664], [8.063, 8.83, 17.396], [0.51, 5.582, 22.716], [2.188, 4.166, 20.873], [0.506, 9.578, 24.295], [2.255, 6.989, 23.2], [0.502, 10.831, 22.711], [4.032, 1.376, 19.111], [2.171, 1.552, 21.041], [4.004, 10.826, 22.708], [0.506, 4.325, 24.297], [7.507, 2.852, 22.905], [2.253, 3.176, 24.72], [9.953, 10.009, 18.796], [2.366, 4.417, 16.449], [2.167, 10.668, 15.564], [9.382, 1.494, 21.054], [9.257, 8.426, 24.722], [9.432, 9.465, 21.015], [5.755, 10.868, 24.665], [8.186, 0.34, 17.333], [0.507, 8.108, 22.905], [2.303, 6.696, 21.047], [2.582, 2.635, 17.357], [9.254, 10.868, 24.669], [7.693, 10.775, 20.692], [9.257, 1.74, 23.194], [4.006, 9.575, 24.293], [2.411, 7.961, 19.289], [2.255, 8.429, 24.723], [5.768, 1.217, 21.026], [7.265, 1.176, 12.145], [7.508, 10.825, 22.709], [4.005, 8.101, 22.907], [9.783, 0.936, 16.465], [1.901, 6.393, 16.843], [9.189, 4.399, 20.52], [5.798, 2.702, 19.41], [0.505, 2.859, 22.902], [3.761, 10.642, 20.646], [4.591, 9.224, 15.128], [7.507, 8.102, 22.906], [9.253, 5.617, 24.666], [0.873, 10.491, 17.212], [9.138, 6.785, 21.074], [5.779, 6.655, 20.969], [5.756, 3.176, 24.719], [4.002, 5.574, 22.713], [0.499, 5.426, 20.479], [4.242, 8.846, 20.135], [7.503, 5.576, 22.711], [4.005, 2.852, 22.905], [5.754, 5.617, 24.669], [4.004, 4.324, 24.296], [9.257, 3.176, 24.722], [2.253, 1.741, 23.191], [4.038, 3.867, 19.221], [5.756, 8.427, 24.72], [7.506, 4.323, 24.294], [2.255, 5.618, 24.676], [4.104, 1.994, 15.002], [1.109, 4.284, 18.696], [0.999, 1.331, 18.951], [10.851, 10.772, 20.54], [6.997, 4.303, 18.832], [7.54, 5.309, 20.51], [2.268, 2.873, 19.316], [9.403, 7.623, 13.076], [4.503, 0.927, 16.722], [10.847, 8.647, 16.57], [5.359, 9.4, 17.771], [0.444, 7.15, 19.264], [6.255, 4.811, 16.719], [7.301, 7.394, 14.785], [3.938, 6.598, 19.011], [8.624, 4.816, 13.066], [5.919, 4.114, 20.978], [2.018, 3.834, 14.651], [8.702, 6.247, 14.31], [2.464, 9.498, 18.049], [3.758, 3.524, 13.786], [7.932, 4.948, 15.612], [2.898, 9.405, 14.467], [7.418, 1.32, 18.972], [5.856, 6.945, 17.147], [7.166, 9.061, 19.947], [5.017, 4.874, 13.262]]}, "run_times": ["melt and quench of 2 cells with the learned potential PET-MAD, 64 runs (171 atoms): 2,213 to 5,624 s each on 4 vCPUs (AMD EPYC, Intel Xeon).", "r²SCAN relaxation, 128 runs (171 atoms): 453 to 12,162 s each on 16 vCPUs (AMD EPYC, Intel Xeon).", "HSE06 single point, 4 runs (171 atoms): 829 to 1,451 s each on 16 vCPUs (Intel Xeon)."]}